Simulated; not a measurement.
{"step": "SiOC(CH3)(CHC(CH3)(O))* → acac* + Si*", "abbreviations": {"acac": "acetylacetonate, C5H7O2"}, "face": "Rh(111)", "about": "Part of a network of reactions for the thermal atomic layer deposition of Rh on itself. The slab was cut from the crystal at rev-vdW-DF2's lattice (a = 3.811 Å), and is 6.6 Å thick, with its lowest 50% of atoms held. In rev-vdW-DF2's tests of this slab with Cl, CO and an adatom, a finer k-mesh than the energies' moved an energy of adsorption by up to 0.01 eV (0.6%), a wider cell (where the site was the same) by 0.04 eV (2.1%), and more held layers by 0.06 eV (3.0%), where the percentages are of those energies' mean size. The clean slab has no moment in rev-vdW-DF2, but r²SCAN+rVV10 has a magnetic state that is 3 meV an atom lower, which isn't used.", "method": "Plane-wave PAW DFT in our DFT code. rev-vdW-DF2 made the structures and vibrations, from starts that learned potentials proposed, and r²SCAN+rVV10, optB88-vdW and RPBE are single points on those structures. optB88-vdW is close kin to rev-vdW-DF2, so their agreement shows little, and RPBE has no dispersion, so it binds large fragments too weakly. A star marks what is adsorbed. Each fragment is alone in its cell on a clean face, where a film that grows is crowded and rough. Energies are electronic, with no zero-point energy unless they say so. The slab is Rh64, with its lowest 32 atoms held, in a cell of 1.01 nm² by 25 Å, with a dipole correction. Its k-mesh is 2×2 shifted for structures and 3×3 shifted for energies, which are extrapolated from a Gaussian smearing of 0.2 eV. Each energy had a search for lower electronic states. rev-vdW-DF2's also tested for a magnet, and the other methods have spin only where it found one. Wavenumbers are with the slab held still, so by the reduced mass the stretch of a bond to one of its atoms is too low, by up to about half where that atom is much the lighter. Reactants and products are each at their lowest found, and apart, from runs that aren't among those timed here. Atoms count as bonded within 1.22 times the sum of their covalent radii plus 0.1 Å, and hollows of different stacking aren't told apart.", "search": "The learned potential PET-MAD began 18 scans and 40 guesses with the bonds half made, and refined the lowest, which it also tried at 24 other places. Another learned potential climbed from 32 copies of the lowest tops. DFT tried 3 of the lowest paths, and a lower one may exist. Moves between sites and conformers are taken to be faster than the step. One calculator jumped between all these structures, which is the likely cause of any warning on its trajectory's energy.", "known_errors": ["Against 15 barriers of small molecules on Ru, Rh, Ir and NiAl, derived from measurements (three are those of functionals that match molecular beams, one of them RPBE), the mean absolute error was 0.41 eV (46% of the mean size) in rev-vdW-DF2, 0.50 (55%) in r²SCAN+rVV10, 0.35 (39%) in optB88-vdW and 0.16 (18%) in RPBE. On average rev-vdW-DF2 put the 7 from the gas 0.56 eV (77%) too low, the 5 splittings on the surface 0.29 eV (31%) too low and the 3 recombinations 0.28 eV (22%) too high. In rev-vdW-DF2, 29 differences between them of over 0.2 eV (0.87 on average) were 58% off, and 86% had the right sign. So rev-vdW-DF2 missed our pass mark (0.2 eV and 25%, with differences under 50% off and 85% right in sign). RPBE met it. Trends between faces are barely tested. No measured case had a halogen, a precursor or a large ligand, or was on Mo or a silicide.", "A random 162 steps were searched again on PET-MAD alone, about three times as hard and from another seed. In rev-vdW-DF2 its top was over 0.1 eV lower (about 14% of a typical barrier) in 24, and that much higher in 11. Only 10 of the lower ones were converged saddles that lead to the products, and those were at most 0.5 eV lower.", "As a test of the program alone, VASP made r²SCAN+rVV10 single points on the same structures for 1099 steps of smaller fragments without spin. Its barriers differed from our DFT code's by a mean 0.004 eV (0.6% of their mean size), and by at most 0.03."], "outcome": "The top is a saddle that was converged on DFT's forces, with a negative curvature along its mode. DFT relaxations from its two sides gave the structures before and after it. Those could stop at 0.05 eV/Å, so either may be a shelf and no true minimum.", "top_above_the_reactants_eV": {"rev-vdW-DF2": 0.75, "r²SCAN+rVV10": 0.9, "optB88-vdW": 0.71, "RPBE": 0.8, "range": "0.19 eV, 24% of their mean size (0.19 eV without RPBE)"}, "reaction_energy_eV": {"rev-vdW-DF2": 0.29, "r²SCAN+rVV10": 0.29, "optB88-vdW": 0.29, "RPBE": 0.37, "range": "0.08 eV, 26% of their mean size (0.00 eV without RPBE)", "signs": "agree"}, "rates": {"about": "By transition-state theory, at kT/h over the highest in free energy of the top and the two sides, with no tunnelling, diffusion or count of equivalent paths. Where two fragments meet, a constant is per site, and is to be multiplied by both coverages. The adsorbate's atoms vibrate harmonically on a rigid slab, with imaginary modes and those under 50 cm⁻¹ raised to that, which understates the entropy of what is loosely bound.", "°C": [200, 300, 400], "forward": {"rev-vdW-DF2_zero_point_change_to_the_top_eV": -0.03, "rev-vdW-DF2_prefactor_over_the_top_at_300_°C_per_s": "1.5e+13", "log10_rate_constant_per_s": {"rev-vdW-DF2": [5.4, 6.8, 7.8], "r²SCAN+rVV10": [3.8, 5.5, 6.7], "optB88-vdW": [5.8, 7.1, 8.1], "RPBE": [4.9, 6.4, 7.4], "range": [2.0, 1.6, 1.4], "range_without_RPBE": [2.0, 1.6, 1.4]}}, "backward": {"rev-vdW-DF2_zero_point_change_to_the_top_eV": -0.02, "rev-vdW-DF2_prefactor_over_the_top_at_300_°C_per_s": "1.4e+13", "log10_rate_constant_per_s": {"rev-vdW-DF2": [8.4, 9.3, 9.9], "r²SCAN+rVV10": [6.8, 7.9, 8.7], "optB88-vdW": [8.8, 9.6, 10.2], "RPBE": [8.7, 9.5, 10.0], "range": [2.0, 1.7, 1.5], "range_without_RPBE": [2.0, 1.7, 1.5]}}}, "in_rev-vdW-DF2": {"apart": {"SiOC(CH3)(CHC(CH3)(O))*": "C to 1 Rh (×3); O to 1 Rh; Si to 4 Rh", "acac*": "C to 1 Rh (×3); O to 2 Rh; O to 1 Rh", "Si*": "Si to 3 Rh"}, "along_the_path": {"before": {"eV_against_the_top_on_the_structures_mesh": -0.67, "parting_O14–Si15_Å": 1.66, "bonded": "C to 1 Rh (×3); O to 1 Rh; Si to 3 Rh"}, "top": {"eV_against_the_top_on_the_structures_mesh": 0.0, "parting_O14–Si15_Å": 2.32, "bonded": "O to 1 Rh (×2); C to 1 Rh (×2); Si to 3 Rh"}, "after": {"eV_against_the_top_on_the_structures_mesh": -0.15, "parting_O14–Si15_Å": 2.97, "bonded": "O to 1 Rh (×2); C to 1 Rh (×2); Si to 3 Rh"}}, "at_the_top": {"bonds_to_the_slab_Å": {"O6–Rh(s)": [2.08], "C7–Rh(s)": [2.15], "C9–Rh(s)": [2.19], "O14–Rh(s)": [2.09], "Si15–Rh(s)": [2.29, 2.29, 2.65]}, "own_bonds_Å": {"C1–C5": 1.51, "C5–O6": 1.29, "C5–C7": 1.44, "C7–C9": 1.5, "C9–C10": 1.52, "C9–O14": 1.38}, "bader_charge_e": 0.14, "bader_charges_e": {"C1": 0.01, "C5": 0.73, "O6": -1.07, "C7": -0.1, "C9": 0.47, "C10": 0.01, "O14": -1.02, "Si15": 0.89}, "work_function_eV": {"clean": 5.43, "with_it": 4.66}, "d_band_centre_of_the_bonded_atoms_when_clean_eV": -1.77, "largest_move_of_a_slab_atom_Å": 0.13, "wavenumbers_cm-1": "154i 65 89 93 129 161 183 201 227 237 270 296 304 324 377 434 471 522 554 587 759 848 904 918 971 980 987 1091 1146 1168 1331 1336 1340 1361 1404 1413 1416 1421 2897 2922 2973 2987 2995 3038 3040", "structure_Å": "C1 0.00 0.00 3.19; H2 0.45 0.92 2.78; H3 0.75 -0.80 3.20; H4 -0.31 0.22 4.22; C5 -1.23 -0.38 2.41; O6 -2.07 0.57 2.14; C7 -1.51 -1.77 2.16; H8 -0.80 -2.47 2.61; C9 -2.90 -2.33 2.09; C10 -3.94 -1.82 3.07; H11 -3.65 -2.14 4.09; H12 -4.93 -2.24 2.85; H13 -4.00 -0.72 3.05; O14 -2.81 -3.71 2.04; Si15 -4.53 -5.23 1.77; Rh(s) -2.24 0.73 0.07; Rh(s) -0.87 -1.62 0.11; Rh(s) -3.58 -1.64 0.13; Rh(s) -2.24 -3.99 0.05; Rh(s) -6.28 -6.27 0.08; Rh(s) -3.52 -6.34 0.04; Rh(s) -4.99 -3.88 -0.02"}}, "run_times": ["a search for a fragment's poses with the learned potential PET-MAD (79 atoms): 451 s on 16 vCPUs (AMD EPYC).", "a search for a step's saddles with the learned potential PET-MAD (79 atoms): 979 s on 16 vCPUs (AMD EPYC).", "rev-vdW-DF2 search for a saddle and its ends in our DFT code, with the learned potential PET-MAD choosing the steps, 2 runs (79 atoms): 448 to 664 s each on 16 vCPUs (AMD EPYC).", "rev-vdW-DF2 relaxation of a slab in our DFT code (64 atoms): 27 s on 16 vCPUs (AMD EPYC).", "rev-vdW-DF2 single point on a slab in our DFT code, with a search for lower electronic states, 3 runs (64 to 79 atoms): 18 to 302 s each on 16 vCPUs (AMD EPYC).", "r²SCAN+rVV10 single point on a slab in our DFT code, with a search for lower electronic states, 2 runs (64 to 79 atoms): 101 to 191 s each on 16 vCPUs (AMD EPYC).", "optB88-vdW single point on a slab in our DFT code, with a search for lower electronic states, 2 runs (64 to 79 atoms): 40 to 58 s each on 16 vCPUs (AMD EPYC).", "RPBE single point on a slab in our DFT code, with a search for lower electronic states, 2 runs (64 to 79 atoms): 29 to 42 s each on 16 vCPUs (AMD EPYC).", "searches for saddles and their ends with a learned potential, and not DFT (79 atoms): 22 s on one shared H100.", "rev-vdW-DF2 force constants of an adsorbate by finite differences in our DFT code, 3 runs (79 atoms): 383 to 443 s each on 16 vCPUs (AMD EPYC)."]}